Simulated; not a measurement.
{"formula": "TlPuSn2I8", "space_group": "P2/m", "property": "Bader charges", "method": {"name": "r²SCAN+U (U = 1 eV on Pu), with Bader's analysis of the density", "program": "our DFT code", "known_error": "In our tests on over 100 crystals, our DFT code's and VASP's mean charges of an element differed by 0.01 e in the median, and by about 0.3 e at most, in perchlorates, where our DFT code's match a calculation with all the electrons."}, "notes": ["Sites are numbered by element in the order of the structure's list, and are given only where an element's atoms differ by 0.05 e or more.", "A Bader charge is not an oxidation state: in a salt it's usually smaller, and in an alloy it also counts how the atoms share the space.", "Our own script averages the atoms' charges, and gives any maximum of the density on a bond between two like atoms of a non-metal or metalloid to those atoms.", "The values leave out spin–orbit coupling.", "The remaining notes are on the crystal's structure and ground state.", "r²SCAN+U can choose the wrong magnetic order, or give one to a crystal that really has none."], "caution": "The crystal's structure or ground state is in some doubt; see the notes after the results.", "values": {"mean_charges_e": {"Tl": 0.6, "Pu": 1.79, "Sn": 1.02, "I": -0.55}, "charges_of_unlike_sites_e": {"I1": -0.49, "I2": -0.58, "I3": -0.57}, "mean_basin_volumes_Å3": {"Tl": 33.1, "Pu": 23.4, "Sn": 26.5, "I": 52.5}}, "structure": {"cell": {"a": 7.364, "b": 9.44, "c": 7.797, "beta": 90.69}, "sites": [["Tl", "1a", 0, 0, 0], ["Pu", "1b", 0, 0.5, 0], ["Sn", "2l", 0.5, 0.2464, 0.5], ["I", "2m", 0.2667, 0, 0.6367], ["I", "2n", 0.2373, 0.5, 0.6687], ["I", "4o", 0.2568, 0.2714, 0.1583]], "relaxed_in": "r²SCAN+U (U = 1 eV on Pu)", "starting_structure": "a calculated one from the Alexandria database"}, "ground_state": {"method": "r²SCAN+U", "program": "our DFT code", "energy_above_hull_meV_per_atom": 44, "magnetic_order": "ferromagnetic", "kind_of_order_is_decided_in_this_method": false}, "notes_on_the_results": {"notes": ["The basins leave out 2% of the cell, where the density is under 0.001 electrons per bohr³.", "The remaining notes are on the crystal's structure and ground state.", "The ground state's moments on plutonium are the spins alone, without the orbital moments that spin–orbit coupling brings. The real moments on plutonium, and their order, may be quite different, or they may vanish.", "The magnetic order is undecided, since the lowest states are too close to rank with confidence. The spins lie 7.4 Å or more apart and hardly couple, so they would be paramagnetic at all but the lowest temperatures.", "The gap depends on the order: in r²SCAN+U and on the same k-points, another state, with opposed spins and no net moment, has a gap that is 0.06 eV wider."]}, "run_times": {"this_property": ["Our DFT code, r²SCAN+U single point with Bader charges (12 atoms, 72 k-points, spin-polarised): 94 s on 16 vCPUs (Intel Xeon)."]}}